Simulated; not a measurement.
{"formula": "TmPtIn", "space_group": "P-62m", "property": "electric field gradients and quadrupole couplings", "method": {"name": "r²SCAN", "program": "our DFT code", "known_error": "These runs use's own PAW data, which differ from the ground state's."}, "notes": ["The gradients are for atoms at rest. Vzz is the tensor's principal value of largest size. A coupling is the size of eQVzz/h, for the isotope's tabulated quadrupole moment Q (Stone, IAEA, INDC(NDS)-0833, 2021). A site's number counts its element's sites in the structure's order.", "Spin–orbit coupling is left out, which can move the gradients at and beside Pt and In. In our tests it moved some heavy elements' by next to nothing, and Bi's in Bi₂Se₃ by over half.", "In our tests on five metals of lanthanides with 4f in the core, each relaxed in both codes, our DFT code's and VASP's gradients at atoms other than the lanthanide and Pt differed by up to a quarter, and small ones and their asymmetries by more.", "Any hyperfine field from the 4f moments of Tm is left out.", "The remaining notes are on the crystal's structure and ground state.", "Tm is calculated as trivalent, with its 4f electrons held in the core, so their moment and levels are left out. Its PAW file is pslibrary's, regenerated with an added f projector that was set by agreement with VASP.", "The ground state's values with spin–orbit coupling are our DFT code's without it, plus the changes that VASP finds in r²SCAN, since our DFT code can't add it with our PAW files that hold 4f electrons in the core."], "caution": "Some of these results are doubtful; see the notes after them.", "structure": {"cell": {"a": 7.583, "c": 3.786}, "sites": [["Tm", "3f", 0.4051, 0, 0], ["Pt", "1a", 0, 0, 0], ["Pt", "2d", "1/3", "2/3", 0.5], ["In", "3g", 0.7376, 0, 0.5]], "relaxed_in": "r²SCAN", "starting_structure": "a calculated one from the Materials Project"}, "values": {"sites": {"Tm": {"Vzz_1e21_V_per_m2": null}, "Pt1": {"Vzz_1e21_V_per_m2": 15.0, "asymmetry": 0.0, "Vzz_axis": "along c"}, "Pt2": {"Vzz_1e21_V_per_m2": 37.2, "asymmetry": 0.0, "Vzz_axis": "along c"}, "In": {"Vzz_1e21_V_per_m2": 4.61, "asymmetry": 0.69, "isotope": "115In", "quadrupole_coupling_size_MHz": 86.0, "highest_NQR_line_MHz": 13.8}}}, "ground_state": {"method": "r²SCAN", "program": "our DFT code", "energy_above_hull_meV_per_atom": 0, "magnetic_order_without_4f_moments": "none"}, "notes_on_the_results": {"notes": ["In 10²¹ V/m², Vzz comes out as +7.83 (asymmetry 0.09) at Tm. That isn't given as a value, since the 4f electrons are frozen as a round shell, which leaves out their own gradient.", "By Löwdin's projections in our DFT code, Pt1's d orbitals hold 9.05 electrons, and dxy + dx²−y² − (dxz + dyz)/2 − dz² is +0.01, with z along the axis of Vzz; Pt2's d orbitals hold 9.02 electrons, and dxy + dx²−y² − (dxz + dyz)/2 − dz² is −0.02, with z along the axis of Vzz. These counts move charge from anions to cations, so they compare only between sites with like neighbours, and to about 0.03 electron. A positive imbalance makes Vzz more positive, but uneven p orbitals, which aren't counted, often outweigh it.", "The gradient at Pt1 and Pt2 is what is left of large parts that cancel.", "At In, a coarser mesh of k-points may change the gradient by up to a quarter, or by 0.04 × 10²¹ V/m² where it is small.", "We haven't compared a gradient at Pt1 and Pt2 with measurement, so the known error doesn't cover it.", "The remaining notes are on the crystal's structure and ground state.", "Learned potentials relaxed some other structures of this formula and put them higher, and DFT didn't calculate them, so one may still be lower."]}, "run_times": {"this_property": ["Our DFT code, r²SCAN single point with electric field gradients (9 atoms, 2,662 k-points): 2.1 min on 4 vCPUs (Intel Xeon).", "Our DFT code, r²SCAN single point with electric field gradients on a coarser k-mesh as a check (9 atoms, 1,377 k-points): 55 s on 4 vCPUs (Intel Xeon).", "Our DFT code, r²SCAN single point (9 atoms, 637 k-points): 32 s on 4 vCPUs (AMD EPYC).", "Together these used 14 vCPU-minutes."]}}